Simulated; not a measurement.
{"formula": "CsHSO4", "space_group": "P2_1/c", "property": "refractive index and optical absorption", "method": {"name": "r²SCAN by independent particles, moved to HSE06's gap, without excitons, local fields, phonons or spin–orbit coupling", "program": "dft", "known_error": "In our tests on 54 crystals with direct gaps over 1.2 eV, it missed the refractive index measured below the gap by 3% on average, while Abbe numbers were about a quarter too high, and absorption near the edge was often only half the measured."}, "notes": ["The onsets share the error of HSE06's gap. In our tests on 19 crystals other than halides to which it gave over 6 eV, HSE06 missed the measured gap, mostly an edge of absorption, by 0.65 eV on average, and was usually too narrow.", "The remaining notes are on the crystal's structure and ground state.", "The gap in r²SCAN is typically 20 to 30% too narrow, by our tests."], "structure": {"cell": {"a": 7.634, "b": 8.083, "c": 7.823, "beta": 105.03}, "sites": [["Cs", "4e", 0.2147, 0.1255, 0.1867], ["H", "4e", 0.3562, 0.6486, 0.9892], ["S", "4e", 0.2486, 0.638, 0.2184], ["O", "4e", 0.098, 0.7406, 0.1237], ["O", "4e", 0.1956, 0.0055, 0.8041], ["O", "4e", 0.3408, 0.5616, 0.0767], ["O", "4e", 0.3922, 0.7368, 0.3374]], "relaxed_in": "r²SCAN", "starting_structure": "a calculated one from the Materials Project"}, "values": {"refractive_index_at_long_wavelengths": 1.53, "electronic_permittivity": 2.35, "refractive_index_at_589_nm": 1.54, "refractive_index_at_589_nm_by_polarisation": {"at 5° from a": 1.53, "nearly perpendicular to the ab plane": 1.54, "along b": 1.55}, "birefringence_at_long_wavelengths": 0.016, "birefringence_at_589_nm": 0.017, "abbe_number": 81, "onset_of_direct_absorption_at_1_per_μm_eV": 8.71, "onset_above_band_gap_eV": 1.37, "onset_of_direct_absorption_at_10_per_μm_eV": 9.3, "direct_absorption_at_589_nm_per_μm": 0, "efficiency_of_an_ideal_solar_cell_0.5_μm_thick_by_direct_absorption_percent": 0.0}, "ground_state": {"method": "r²SCAN", "program": "dft", "energy_above_hull_meV_per_atom": 0, "magnetic_order": "none"}, "notes_on_the_results": {"notes": ["Every transition is moved up by 1.10 eV, which makes the least direct gap 7.35 eV, as in HSE06. That is also its band gap, to within 0.02 eV.", "The transition across r²SCAN's least direct gap, at Γ, is weak: its Kane energy 2|p|²/m is 0.01 eV, as a mean over polarisations. That is summed over the 2 transitions within about 0.03 eV of the lowest. The first transition at that point whose mean Kane energy is 1 eV or more lies 1.77 eV higher.", "Direct absorption that is under 1 per μm, but can still matter in a thick piece, begins at the least direct gap of 7.35 eV.", "Some polarisation reaches 1 per μm at 8.62 eV, and at 8.75 eV all of them do, a spread of 0.13 eV. The first polarisation lies at 29° from c and the last along b, 90° apart.", "Up to 14 eV, the mean ε₂, smoothed by 0.1 eV, has a peak of 2.7 at 11.3 eV."]}, "run_times": {"this_property": ["HSE06 single point with band energies (28 atoms, 12 k-points, bands at 6 k-points): 19 s on 16 vCPUs (AMD EPYC).", "r²SCAN single point with independent-particle optics (28 atoms, 36 k-points, 18-point k-mesh for the optics, 181 bands, k·p interpolation between the k-points): 1.7 min on 4 vCPUs (AMD EPYC).", "r²SCAN single point with independent-particle optics (28 atoms, 36 k-points, 1 k-point for the optics, 63 empty bands): 35 s on 4 vCPUs (AMD EPYC).", "Together these used 14 vCPU-minutes."]}}